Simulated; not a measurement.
{"formula": "NbSi", "space_group": "Pnma", "property": "plasma frequency and Fermi velocity", "method": {"name": "r²SCAN", "program": "The DFT code and BoltzTraP2 26.3.1", "known_error": "In our tests on 28 metals, its plasma frequencies missed the measured ones by 13% in the median and were mostly too high, most of all in the magnets Fe and FeSn, at 1.7 and 2.6 times the measured."}, "notes": ["BoltzTraP2 interpolated the bands from 693 irreducible k-points. The sums over the Fermi surface are at 300 K, without spin–orbit coupling. The plasma frequency is Drude's, unscreened. All electrons are taken to have one mean free path λ, which isn't calculated. Correlations that make electrons heavier are left out."], "structure": {"cell": {"a": 6.513, "b": 3.757, "c": 5.023}, "sites": [["Nb", "4c", 0.1782, 0.25, 0.1281], ["Si", "4c", 0.0435, 0.25, 0.6393]], "relaxed_in": "r²SCAN", "starting_structure": "a calculated one from the Open Quantum Materials Database"}, "values": {"plasma_frequency_eV": 4.89, "rms_fermi_velocity_1e5_m_per_s": 5.06, "resistivity_times_mean_free_path_1e-16_ohm_m2": 11.2, "lowest_plasma_frequency_eV": 4.19, "highest_plasma_frequency_eV": 5.84, "resistivity_times_mean_free_path_along_best_axis_1e-16_ohm_m2": 7.58, "resistivity_times_mean_free_path_along_worst_axis_1e-16_ohm_m2": 15.4}, "ground_state": {"method": "r²SCAN", "program": "dft", "energy_above_hull_meV_per_atom": 60, "magnetic_order": "none"}, "notes_on_the_results": {"notes": ["The plasma frequency is 5.84 eV along b, 4.48 along c and 4.19 along a, with a root mean square of 4.89. On their own k-mesh, these sums have 0.55 states per eV and atom at the Fermi level.", "The resistivity times λ is 7.58 × 10⁻¹⁶ Ω m² along b, 13.9 along c and 15.4 along a, with a harmonic mean of 11.2.", "The remaining notes are on the crystal's structure and ground state.", "Another structure of this formula, one from Alexandria in space group Cmcm, lies 19 meV per atom below the crystal."]}, "run_times": {"this_property": ["r²SCAN single point with band energies (8 atoms, 360 k-points, bands at 116 k-points): 13 s on 4 vCPUs (AMD EPYC).", "r²SCAN single point with band energies, 4 runs (8 atoms, 360 k-points): from 7 s (bands at 280 k-points) to 9 s (bands at 693 k-points) on 16 vCPUs (AMD EPYC), summing to 31 s.", "BoltzTraP2, band interpolation and Boltzmann transport, 3 runs (8 atoms, 6 bands): from 5 s (116 irreducible k-points) to 8 s (693 irreducible k-points) on 4 vCPUs (AMD EPYC), summing to 19 s.", "Together these used 10 vCPU-minutes."]}}